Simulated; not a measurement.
{"formula": "AgPbInF6", "space_group": "P4_2nm", "property": "band gap", "method": {"name": "HSE06, without phonons or spin–orbit coupling, but for the values that name the coupling", "program": "dft", "known_error": "In our tests on ten halides of Tl or Pb, HSE06 without spin–orbit coupling missed the measured gap by 0.3 eV on average, either way."}, "notes": ["HSE06's band edges were sought on its k-mesh, at points where the ground state's bands lie at or near their edges, and where its own levels pointed to a narrower gap. So a place that symmetry doesn't fix is usually taken from those bands, and is only rough.", "The change that spin–orbit coupling makes to the gap is from HSE06 made self-consistent with it.", "In our tests on five halides of Tl or Pb, HSE06's gap with the coupling was 0.4 to 1.0 eV narrower than the measured one.", "Coordinates of k are in the reciprocal axes of the conventional cell."], "structure": {"cell": {"a": 5.33, "c": 10.932}, "sites": [["Ag", "2a", 0, 0, 0], ["Pb", "2a", 0, 0, 0.3293], ["In", "2a", 0, 0, 0.6649], ["F", "4c", 0.1841, 0.1841, 0.5225], ["F", "4c", 0.1823, 0.1823, 0.8085], ["F", "4c", 0.2227, 0.2227, 0.1697]], "relaxed_in": "r²SCAN", "starting_structure": "a calculated one from the Alexandria database"}, "values": {"band_gap_eV": 4.83, "gap_type": "indirect", "valence_top_at": "near k = (0.25, 0.25, 0.5)", "conduction_bottom_at": "Γ", "least_direct_gap_eV": 5.01, "least_direct_gap_at": "Γ", "band_gap_with_spin_orbit_eV": 4.58, "least_direct_gap_with_spin_orbit_eV": 4.75}, "ground_state": {"method": "r²SCAN", "program": "dft", "energy_above_hull_meV_per_atom": 48, "band_gap_eV": 3.41, "band_gap_with_spin_orbit_eV": 3.18, "magnetic_order": "none"}, "run_times": {"this_property": ["HSE06 single point with band energies, 2 runs (18 atoms, 16 k-points): 19 s (bands at 2 k-points) and 36 s (bands at 5 k-points) on 16 vCPUs.", "HSE06+SOC single point with band energies (18 atoms, 16 k-points, bands at 2 k-points): 2.1 min on 32 vCPUs (Intel Xeon).", "Together these used 83 vCPU-minutes."]}}